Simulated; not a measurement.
{"formula": "Ga2GeBr8", "space_group": "C2/m", "property": "orbital make-up of the electronic states", "method": {"name": "r²SCAN+rVV10, with Löwdin's projections of the states", "program": "our DFT code", "known_error": "In our tests on 61 crystals, our DFT code and VASP agreed within 0.05 eV on a centre and 1 point on a share nine times in ten, but another choice of orbitals often changes a share by 10 to 60% of itself, and typically moves a centre by 0.1 eV, or by 0.3 for an early metal's d and 0.7 for a metal's p."}, "notes": ["Our DFT code projects the states on free atoms' orbitals, made orthogonal by Löwdin's method, and our own script averages over energy, so counts and shares are approximate.", "A shell's centre is the mean energy of the middle 80% of its filled states, over all its element's atoms, and its marks are the means around their 10% and 90% points. Its count includes its share of the bonds, so a formally empty shell has one too.", "Energies are from the valence-band top, and states are counted down to −17 eV. A shell may have gaps between its marks, so its centre is a mean and needn't be a level. Weight in a distant band can pull a mark far out, and the centre too.", "The shares of the highest filled and the lowest empty state are means over any states that are degenerate with them. Those within 0.3 eV can differ, since a flatter band nearby can outweigh that state.", "The rest of the states lies in shells that aren't named, such as most elements' outer s, or in no orbital, as between the atoms.", "These states are calculated without spin–orbit coupling, which would split Br 4p.", "The remaining notes are on the crystal's structure and ground state.", "The gap of a halide in r²SCAN+rVV10 is typically 25 to 35% too narrow, by our tests."], "values": {"filled_shells": {"Ga 4s": {"electrons_per_atom": 1.0, "centre_eV": -7.6, "lower_mark_eV": -15.0, "upper_mark_eV": -5.7}, "Ga 4p": {"electrons_per_atom": 1.6, "centre_eV": null, "lower_mark_eV": null, "upper_mark_eV": -2.4}, "Ge 4s": {"electrons_per_atom": 2.0, "centre_eV": -5.99, "lower_mark_eV": -8.2, "upper_mark_eV": -0.2}, "Ge 4p": {"electrons_per_atom": 1.6, "centre_eV": null, "lower_mark_eV": null, "upper_mark_eV": -2.0}, "Br 4p": {"electrons_per_atom": 5.3, "centre_eV": -2.0, "lower_mark_eV": -4.3, "upper_mark_eV": -0.7}}, "shares_within_0.3_eV_of_the_valence_band_top_percent": {"Br 4p": 78, "Ge 4s": 20, "Ga 4p": 1, "the rest": 1}, "shares_within_0.3_eV_of_the_conduction_band_bottom_percent": {"Ga 4s": 38, "Br 4p": 36, "Ge 4p": 13, "Ga 4p": 1, "the rest": 11}, "shares_of_the_highest_filled_state_percent": {"Br 4p": 77, "Ge 4s": 22, "the rest": 1}, "shares_of_the_lowest_empty_state_percent": {"Ga 4s": 39, "Br 4p": 36, "Ge 4p": 12, "the rest": 12}}, "structure": {"cell": {"a": 13.557, "b": 8.05, "c": 6.405, "beta": 93.86}, "sites": [["Ga", "4i", 0.1803, 0, 0.6264], ["Ge", "2a", 0, 0, 0], ["Br", "4i", 0.1777, 0, 0.2581], ["Br", "4i", 0.3423, 0, 0.7517], ["Br", "8j", 0.0905, 0.2304, 0.7455]], "relaxed_in": "r²SCAN+rVV10", "starting_structure": "a calculated one, made by putting other elements into a structure from the Materials Project or the Crystallography Open Database and relaxing it with the learned potential PET-OMat"}, "ground_state": {"method": "r²SCAN+rVV10", "program": "our DFT code", "energy_above_hull_meV_per_atom": 12, "magnetic_order": "none"}, "notes_on_the_results": {"notes": ["Part of Ga 4p lies far down, among the s bands, which pull its lower mark down to −14.9 eV, and can pull its centre too, which comes out at −6.69 eV, so neither is given as a value.", "Part of Ge 4p lies far down, among the s bands, which pull its lower mark down to −13.1 eV, and can pull its centre too, which comes out at −4.01 eV, so neither is given as a value.", "The remaining notes are on the crystal's structure and ground state.", "The crystal lies 12 meV per atom above another structure of this formula, one from Alexandria in space group C2/c."]}, "run_times": {"this_property": ["Our DFT code, r²SCAN+rVV10 single point with density of states (11 atoms, 4×4×4 k-mesh, 576-point k-mesh for the density of states): 37 s on 16 vCPUs (Intel Xeon)."]}}